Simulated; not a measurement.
{"formula": "SrPdF4", "space_group": "I4/mcm", "property": "large polarons", "method": {"name": "r²SCAN, by Fröhlich's model and Feynman's solution of it, from the band masses, the Born charges and the vibrations at Γ", "program": "dft", "known_error": "In our tests on six simple semiconductors and halides, the electrons' coupling lay within 20% of the value that follows from measurements in five (listed by Devreese, arXiv:cond-mat/0004497) and was half of it in CuCl (whose measured phonon we took from memory), and holes, edges of d or f bands and compounds of Pb, Bi or Po weren't tested."}, "notes": ["Masses are in electron masses, at the polar phonons' energy from each band edge, and α is the Fröhlich coupling. The model leaves out short-range forces, which can trap a carrier whatever its α.", "Here k is in the reciprocal vectors of the cell that is given.", "The remaining notes are on the crystal's structure and ground state.", "In our tests on compounds of Rh, Ir, Pd, Pt or Au with oxygen or a halogen, the gap in r²SCAN was typically 30 to 50% narrower than HSE06's, which may itself be too wide."], "caution": "Some of these results are doubtful; see the notes after them.", "values": {"electron_frohlich_coupling": 5.85, "electron_polaron_binding_meV": null, "electron_polaron_mass_m_e": null, "hole_frohlich_coupling": null, "hole_polaron_binding_meV": null, "hole_polaron_mass_m_e": null, "mean_longitudinal_polar_phonon_meV": 40}, "structure": {"cell": {"a": 5.826, "c": 10.68}, "sites": [["Sr", "4a", 0, 0, 0.25], ["Pd", "4d", 0, 0.5, 0], ["F", "16l", 0.1699, 0.6699, 0.1318]], "relaxed_in": "r²SCAN", "starting_structure": "a calculated one from the Materials Project"}, "ground_state": {"method": "r²SCAN", "program": "dft", "energy_above_hull_meV_per_atom": 0, "magnetic_order": "none"}, "notes_on_the_results": {"notes": ["ε∞ is 2.63 and ε₀ is 5.83, and 1/ε∞ − 1/ε₀, as a mean over directions, is 0.209. The longitudinal polar modes that screen most lie between 19 and 68 meV. One mean stands for them only roughly.", "Electrons, at the zone-boundary point k = (0.5, 0.5, 0): the conductivity mass is 2.0, and α uses ⟨√m⟩² = 2.1. Summed over the polar modes, α is 5.85, and with a mean phonon of 40 meV the length √(ħ/2mω) is 6.7 Å. The polaron is bound by 258 meV, and its mass is 18. By direction and band, the masses run from about 1.1 to 4.2 or more, so one mass stands for them only roughly. The polaron's binding and mass count as no value, since so strongly coupled a carrier may well trap itself and hop, which a large polaron's model doesn't describe.", "Holes, at the zone-boundary point k = (0.5, 0.5, 0): the conductivity mass is 5.7, and α uses ⟨√m⟩² = 5.8. Summed over the polar modes, α is 9.59, and with a mean phonon of 40 meV the length √(ħ/2mω) is 4.1 Å. The polaron is bound by 504 meV, and its mass is 520. The polaron's binding and mass are unsure, since so strongly coupled a carrier may well trap itself and hop, which a large polaron's model doesn't describe. None of these numbers for the holes counts as a value, since in r²SCAN another valley at the zone-boundary point k = (0, 0, 1), or a flat stretch of the band, lies within 0.05 eV of their edge, and the model leaves that out."]}, "run_times": {"this_property": ["r²SCAN DFPT Γ-point phonons, permittivity and Born charges with their ground state (12 atoms, 75 k-points, 75-point k-mesh for the density and further k-points of its own for the field's response): 20 s on 16 vCPUs (AMD EPYC).", "r²SCAN single point with band energies, 3 runs (12 atoms, 75 k-points): from 6 s (bands at 3 k-points) to 10 s (bands at 42 k-points) on 4 vCPUs (AMD EPYC), summing to 24 s.", "Together these used 6.9 vCPU-minutes."]}}